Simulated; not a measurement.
{"compound": "Cr2(C3H7N2)4", "formula": "C12H28Cr2N8", "g_per_mol": 388.4, "ligands_with_charges_guessed_from_their_bond_lengths": {"C3H7N2": "CN=C[N-]C, bound by 2 N to 2 metal atoms"}, "crystal": "The start is a measured structure (at 180 K, Joanna Haywood et al., 2011, doi:10.1039/c1cc10194c; COD 7106204). As it's used here, it's in P2_1/c and is made of molecules, with 2 C12H28Cr2N8 in a primitive cell.", "method": "Plane-wave PAW DFT in VASP 6.6.1, at 520 eV, without spin–orbit coupling. rev-vdW-DF2 relaxed the crystal, with its cell and in its starting symmetry unless a mode at Γ proved clearly unstable, and the free molecule. r²SCAN-D4, r²SCAN+rVV10 and, in all but the dearest crystals, PBE0-D4 are single points on those structures. The compound is taken to stay this crystal and to evaporate whole: melting, other crystal forms, the loss of a ligand and decomposition weren't calculated, so a value doesn't show that it can be sublimed. Each molecule is in a cube that keeps it over 9 Å from its images, with a dipole correction. The crystal's k-mesh is 2×2×1 for its energies, in a primitive cell of 7.2×8.4×14.9 Å. PBE0's exact exchange is cut off at 7 Å in both phases. No other size of molecule was tried in the vapour. Every method shares rev-vdW-DF2's harmonic vibrations. The crystal has no thermal expansion or disorder, which overstates the entropy of sublimation and the pressure. The gas is ideal, with one conformer and any mirror image. Above its melting point the real pressure is the liquid's, which is lower. The vibrations come from finite differences, of 0.007 Å in the gas and 0.007 Å in the crystal, in a cell of 200 atoms at one k-point, with Phonopy and no dipole–dipole correction. Imaginary modes count as real, and none as under 8 cm⁻¹. By our own approximation, each group that can turn has a weak further spring, so that its entropy tends to a free rotor's and doesn't grow without limit.", "known_errors": ["In a check against measurements, rev-vdW-DF2 met our marks for enthalpies and temperatures, but missed our mark for changes between like compounds. They're mostly halides, carbonyls, cyclopentadienyls and β-diketonates, with no amide or alkoxide. Some vibrations, single points and gases' shapes were redone after its first scores.", "On 69 measured crystals the enthalpy's mean error was 13% in rev-vdW-DF2, 13% in r²SCAN-D4, 19% in r²SCAN+rVV10 and 11% in PBE0-D4, with biases of +8%, +3%, +17% and +3%. Part of that is the measurements', as two of one compound differ by 13% on average, in the 39 that have several. In rev-vdW-DF2 the change between 92 like pairs was off by 14 kJ/mol (81% of its mean size), with the right sign in 40 of the 53 changes of 10 kJ/mol or more.", "On 29, the kelvins at which a measured pressure is reached were off by 8%, 12%, 8% and 12%, in that order of methods, and the pressures by a mean 1.0, 1.6, 1.0 and 1.7 powers of ten. For the 16 metal-organics, hypothetical packings included, log10 of the calculated pressure over the measured one averaged +1.2, +1.9, +0.1 and +2.4, and 9 M(acac)3's entropies of sublimation were 12 to 20% too high, which r²SCAN+rVV10's high enthalpies offset.", "Hypothetical packings were off by 24% in 25 enthalpies and 15% in 6 temperatures, in rev-vdW-DF2. The worst temperature, ZrBr4's, was off by -44%.", "A second DFT program, our DFT code, repeated 44 early crystals' static energies on the same structures. It differed by a mean 1.5% in r²SCAN+rVV10, but was always lower in rev-vdW-DF2: by 4 to 7% for compounds with carbon, and by up to 18% for halides.", "In small crystals, 680 eV (six tested) or finer grids (five) moved the static energies by 0.6% at most. Another 3 Å on the least vacuum and the mesh's least repeat (eleven) moved them by up to 0.3%, or 2% in SbI3. A larger cell for the vibrations moved six crystals' entropies by up to 1.6%, and their lowest optical modes by up to 7%, but in 39 whose first cell had forces of over 0.04 eV/Å it moved the entropy by up to 6%, and in 17 of those a low mode by 10 to 58%. ", "For a random 30 early molecules of over 35 atoms, a longer search of the gas's shapes, from another seed, gained at most 0.6 kJ/mol (0.3% of the static energy). "], "spin": {"net_unpaired_electrons": "0 (opposed spins)", "about": "The lowest that a first search found in r²SCAN, for the molecule in its starting shape. It's held in both phases, with the crystal's molecules parallel. The others may differ in a metal's own spin, and so needn't be a ladder of couplings. Only the net spin is held, and in rev-vdW-DF2 the moments vanish in the crystal and the gas, whose energies in it, structures and any vibrations are a closed shell's. The other methods have opposed moments on those structures, without spin projection. Their strain there wouldn't cancel in the monomer's values, so those and any pressures are given only in rev-vdW-DF2. A second search started with some metals' moments reversed or lowered, and the others are the lowest from both. The monomer's spin was chosen separately.", "others_in_kJ_per_mol_above_it": {"0": 47, "2": 102, "4": 285, "6": 432, "8": 585, "10": 909}}, "sublimation": [{"change": "Cr2(C3H7N2)4, crystal → Cr2(C3H7N2)4, gas", "static_energy_kJ_per_mol": {"rev-vdW-DF2": 126.0, "r²SCAN-D4": 128.2, "r²SCAN+rVV10": 141.6, "PBE0-D4": 120.3, "range": "21.3 kJ/mol, 17% of their mean size"}, "enthalpy_at_298_K_kJ_per_mol": {"rev-vdW-DF2": 121.5, "r²SCAN-D4": 123.7, "r²SCAN+rVV10": 137.1, "PBE0-D4": 115.8, "range": "21.3 kJ/mol, 17% of their mean size"}, "entropy_at_298_K_and_1_bar_J_per_mol_K": 219, "zero_point_change_kJ_per_mol": -4.0}, {"change": "1/2 Cr2(C3H7N2)4, crystal → CrC6H14N4 (the monomer), gas", "static_energy_kJ_per_mol": {"rev-vdW-DF2": 257.0}, "enthalpy_at_298_K_kJ_per_mol": {"rev-vdW-DF2": 248.2}, "entropy_at_298_K_and_1_bar_J_per_mol_K": 266, "zero_point_change_kJ_per_mol": -13.3}], "vapour_pressure_over_the_crystal": {"°C": [25, 125, 175, 225], "K_at_which_it_is_133_Pa_(1_Torr)": {"rev-vdW-DF2": 445}, "share_of_the_molecules_there": {"Cr2(C3H7N2)4": {"rev-vdW-DF2": 1.0}, "CrC6H14N4 (the monomer)": {"rev-vdW-DF2": 3.9e-13}}}, "parts_of_the_first_static_energy_kJ_per_mol": {"parting_the_rigid_molecules_in_rev-vdW-DF2": 136.1, "their_relaxing_in_the_gas_in_rev-vdW-DF2": -10.1, "the_D4_term_of_r²SCAN-D4": 85.4, "the_D4_term_of_PBE0-D4": 136.7}, "in_rev-vdW-DF2": {"mean_bonds_Å": {"measured": {"Cr–N": 2.039, "Cr to Cr (bridged, and perhaps no bond)": 1.872}, "relaxed_crystal": {"Cr–N": 2.021, "Cr to Cr (bridged, and perhaps no bond)": 1.786}, "gas": {"Cr–N": 2.017, "Cr to Cr (bridged, and perhaps no bond)": 1.785}}, "crystal": {"density_g_per_cm3": 1.491, "short_contacts_between_molecules_Å": {"C···H": 2.74, "C···C": 3.37, "H···H": 2.31}, "lowest_optical_modes_at_Γ_cm-1": "20 34 46 47 49 54 56 66 77 80 84 90", "space_group": "P2_1/c", "hall_symbol": "-P 2ybc", "cell_Å_and_degrees": [8.4, 7.2, 14.897, 90.0, 106.176, 90.0], "fractional_sites": "Cr 0.8936 0.5270 0.9934; N 0.8981 0.7781 0.9353; N 0.1700 0.7107 0.9528; N 0.9265 0.6458 0.1204; N 0.1989 0.5790 0.1368; C 0.0437 0.8280 0.9251; C 0.0828 0.6476 0.1722; C 0.7544 0.8942 0.8976; C 0.3335 0.7668 0.9495; C 0.7984 0.6943 0.1644; C 0.3708 0.5955 0.1906; H 0.0598 0.9655 0.8955; H 0.1155 0.7055 0.2440; H 0.7895 0.0364 0.8828; H 0.6735 0.8348 0.8322; H 0.6796 0.9047 0.9477; H 0.3300 0.8976 0.9100; H 0.3913 0.6592 0.9158; H 0.4180 0.7892 0.0204; H 0.8467 0.7823 0.2270; H 0.7433 0.5687 0.1866; H 0.6969 0.7705 0.1149; H 0.3834 0.6074 0.2663; H 0.4318 0.7187 0.1701; H 0.4420 0.4724 0.1803"}, "gas": {"Cr2(C3H7N2)4": {"search": "The learned potential OrbMol-v2 relaxed 16 shaken starts, with any groups turned, and no other isomer tried. DFT relaxed the shape that it has in the crystal's start, and the potential's lowest. They ended within 0.3 kJ/mol.", "ligand_atoms_at_bonding_distance": "Cr has 4 N (×2)", "dipole_D": 0.0, "symmetry_within_0.3_Å": {"symmetry_number": 8, "is_chiral": true}, "lowest_modes_cm-1": "52 71 71 84 89 89 92 100 123 135 142 149", "structure_Å": "Cr -0.111 0.881 -0.093; Cr 0.111 -0.881 0.093; N 1.370 1.175 -1.431; N 1.568 -1.094 -1.284; N 1.148 1.445 1.378; N 1.523 -0.801 1.531; N -1.652 1.073 1.192; N -1.286 -1.155 1.522; N -1.430 0.803 -1.617; N -1.240 -1.447 -1.293; C 1.963 0.054 -1.814; C 1.784 0.430 1.944; C -1.963 -0.054 1.814; C -1.784 -0.430 -1.944; C 1.943 2.447 -1.815; C 2.034 -2.337 -1.859; C 1.242 2.760 1.973; C 2.372 -1.889 1.965; C -2.529 2.218 1.320; C -1.448 -2.328 2.354; C -1.828 1.904 -2.468; C -1.786 -2.776 -1.470; H 2.777 0.077 -2.565; H 2.523 0.608 2.749; H -2.777 -0.077 2.565; H -2.523 -0.608 -2.749; H 2.604 2.349 -2.695; H 1.150 3.172 -2.066; H 2.540 2.883 -0.991; H 2.961 -2.195 -2.446; H 1.273 -2.778 -2.532; H 2.244 -3.078 -1.069; H 2.131 2.854 2.623; H 0.350 2.987 2.589; H 1.310 3.537 1.193; H 2.925 -1.634 2.887; H 3.116 -2.152 1.188; H 1.774 -2.794 2.168; H -3.169 2.145 2.219; H -1.944 3.150 1.396; H -3.193 2.315 0.440; H -2.396 -2.299 2.922; H -0.620 -2.420 3.083; H -1.450 -3.244 1.740; H -2.696 1.641 -3.099; H -2.104 2.785 -1.863; H -1.003 2.210 -3.140; H -2.360 -2.860 -2.411; H -0.980 -3.528 -1.498; H -2.463 -3.046 -0.637"}, "CrC6H14N4 (the monomer)": {"search": "The learned potential OrbMol-v2 relaxed 40 shaken starts, with its groups turned and its ligands swung about the metal. DFT relaxed the shape that it has in the crystal's start, and the potential's lowest. They ended within 0.3 kJ/mol.", "net_unpaired_electrons": 4, "ligand_atoms_at_bonding_distance": "Cr has 4 N", "dipole_D": 0.0, "symmetry_within_0.3_Å": {"symmetry_number": 4}, "lowest_modes_cm-1": "36 40 56 63 101 107 109 112 162 170 183 191", "structure_Å": "Cr 0.000 0.000 0.000; N 1.176 1.319 -1.049; N 0.971 -0.968 1.531; N -0.971 0.968 -1.531; N -1.176 -1.319 1.049; C 0.145 1.619 -1.826; C -0.145 -1.619 1.826; C 2.472 1.925 -1.217; C 2.194 -1.162 2.265; C -2.194 1.162 -2.265; C -2.472 -1.925 1.217; H 0.211 2.355 -2.656; H -0.211 -2.355 2.656; H 3.245 1.164 -1.422; H 2.782 2.465 -0.305; H 2.474 2.646 -2.056; H 2.066 -1.904 3.075; H 2.541 -0.218 2.721; H 3.004 -1.520 1.604; H -2.066 1.904 -3.075; H -2.541 0.218 -2.721; H -3.004 1.520 -1.604; H -2.474 -2.646 2.056; H -2.782 -2.465 0.305; H -3.245 -1.164 1.422"}}}, "doubts": ["Some of these results are doubtful; see the notes after them."], "notes_on_the_results": {"doubts": ["In the relaxed crystal Cr to Cr (bridged, and perhaps no bond) is over 4% from the measured length, so the spin, the functional or the measured structure may be wrong."]}, "run_times": ["r²SCAN single point on a molecule, to choose its spin, in VASP, 12 runs (25 to 50 atoms): 85 to 703 s each on 16 vCPUs (AMD EPYC, Intel Xeon).", "rev-vdW-DF2 relaxation of a crystal and its cell in VASP (100 atoms): 993 s on 16 vCPUs (AMD EPYC).", "rev-vdW-DF2 force constants of a crystal by finite differences in VASP, 6 runs (200 atoms): 7,810 to 12,045 s each on 16 vCPUs (AMD EPYC).", "phonons and free energies from the force constants, in Phonopy (100 atoms): 6 s on 4 vCPUs (AMD EPYC).", "single points on a crystal, up to r²SCAN+rVV10, in VASP (100 atoms): 562 s on 16 vCPUs (AMD EPYC).", "single points on a crystal, up to PBE0, in VASP (100 atoms): 2,079 s on 16 vCPUs (AMD EPYC).", "rev-vdW-DF2 single point on a molecule in its crystal's shape, in VASP (50 atoms): 277 s on 16 vCPUs (AMD EPYC).", "a search of a molecule's shapes, with the learned potential OrbMol-v2, 3 runs (25 to 50 atoms): 86 to 170 s each on 8 vCPUs (AMD EPYC, Intel Xeon).", "rev-vdW-DF2 relaxation of a molecule in VASP, 4 runs (25 to 50 atoms): 893 to 5,266 s each on 16 vCPUs (AMD EPYC, Intel Xeon).", "rev-vdW-DF2 force constants of a molecule by finite differences in VASP, 3 runs (25 to 50 atoms): 2,143 to 3,067 s each on 16 vCPUs (AMD EPYC).", "single points on a molecule, up to r²SCAN+rVV10, in VASP, 2 runs (25 to 50 atoms): 1,640 to 3,473 s each on 16 vCPUs (AMD EPYC, Intel Xeon).", "single points on a molecule, up to PBE0, in VASP, 2 runs (25 to 50 atoms): 1,494 to 1,601 s each on 16 vCPUs (AMD EPYC).", "single points on a crystal, up to PBE0, in VASP (100 atoms): 2,435 s on 32 vCPUs (AMD EPYC).", "single points on a molecule, up to PBE0, in VASP (50 atoms): 1,793 s on 32 vCPUs (AMD EPYC)."]}